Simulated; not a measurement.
{"formula": "MnPt5Bi", "space_group": "P4/mmm", "property": "Bader charges", "method": {"name": "r²SCAN, with Bader's analysis of the density", "program": "our DFT code", "known_error": "In our tests on over 100 crystals, our DFT code's and VASP's mean charges of an element differed by 0.01 e in the median, and by about 0.3 e at most, in perchlorates, where our DFT code's match a calculation with all the electrons."}, "notes": ["Sites are numbered by element in the order of the structure's list, and are given only where an element's atoms differ by 0.05 e or more.", "A Bader charge is not an oxidation state: in a salt it's usually smaller, and in an alloy it also counts how the atoms share the space.", "Our own script averages the atoms' charges, and gives any maximum of the density on a bond between two like atoms of a non-metal or metalloid to those atoms.", "Electrons between the atoms, as in an electride, count as an atom's unless the density has a maximum there.", "The values leave out spin–orbit coupling.", "The remaining notes are on the crystal's structure and ground state.", "r²SCAN can give a metal moments that are too large, or that the real one lacks, and can choose the wrong order."], "structure": {"cell": {"a": 3.93, "c": 7.952}, "sites": [["Mn", "1a", 0, 0, 0], ["Pt", "1c", 0.5, 0.5, 0], ["Pt", "4i", 0, 0.5, 0.2439], ["Bi", "1d", 0.5, 0.5, 0.5]], "relaxed_in": "r²SCAN", "starting_structure": "a calculated one from the Alexandria database"}, "values": {"mean_charges_e": {"Mn": 1.15, "Pt": -0.39, "Bi": 0.79}, "charges_of_unlike_sites_e": {"Pt1": -0.33, "Pt2": -0.4}, "mean_basin_volumes_Å3": {"Mn": 9.5, "Pt": 18.5, "Bi": 20.8}}, "ground_state": {"method": "r²SCAN", "program": "our DFT code", "energy_above_hull_meV_per_atom": 53, "magnetic_order": "ferromagnetic"}, "run_times": {"this_property": ["Our DFT code, r²SCAN single point with Bader charges (7 atoms, 784 k-points, spin-polarised): 85 s on 4 vCPUs (AMD EPYC)."]}}